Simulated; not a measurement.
{"formula": "NaFeV2O7", "space_group": "C2", "property": "magnetic ground state among collinear orders", "method": {"name": "r²SCAN+U (U = 2.5 eV on Fe and 1 eV on V)", "program": "dft", "known_error": "On oxides and halides with a U in our tests, it told rightly whether a magnet has a net moment or is an antiferromagnet in 158 of 184, missed measured ordered moments by 0.3 μB on average, and gave an order to 10 of 11 that really have none. Its competing phases and elements may have used any of our builds. Put on one zero, their energies agreed within 0.13 meV per atom in nine of ten, but about one magnetic run in fifty ended in another state."}, "notes": ["The moments are spins alone, and a site's is that within a sphere whose radius is about 0.4 of its atom's shortest bond.", "A label such as O2 counts that element's sites, in the structure's order.", "In our tests on oxides, the gap in r²SCAN with a U missed measured ones by 0.5 eV on average, and was about as often too wide as too narrow."], "caution": "Some of these results are doubtful; see the notes after them.", "structure": {"cell": {"a": 7.147, "b": 8.405, "c": 4.789, "beta": 102.88}, "sites": [["Na", "2a", 0, 0, 0], ["Fe", "2a", 0, 0.3876, 0], ["V", "4c", 0.2102, 0.7293, 0.4153], ["O", "2b", 0, 0.8137, 0.5], ["O", "4c", 0.121, 0.212, 0.2771], ["O", "4c", 0.1547, 0.5524, 0.2515], ["O", "4c", 0.2214, 0.3603, 0.8119]], "relaxed_in": "r²SCAN+U (U = 2.5 eV on Fe and 1 eV on V)", "starting_structure": "a calculated one from the Open Quantum Materials Database"}, "values": {"magnetic_order": "antiferromagnetic", "kind_of_order_is_decided_in_this_method": true, "net_moment_μB_per_formula_unit": 0.0, "site_moments_μB": {"Fe": [4.02, -4.02], "O2": [0.06, -0.06], "O3": [0.06, -0.06], "O4": [0.06, -0.06]}, "list_of_orders": [{"order": "the ground state's order (spins opposed in all of the Fe–Fe pairs at 4.79 Å and all at 5.52 Å)", "energy_meV_per_magnetic_atom": -6.4}, {"order": "spins opposed in all of the Fe–Fe pairs at 4.79 Å and half at 5.52 Å", "energy_meV_per_magnetic_atom": -6.2}, {"order": "spins opposed in all of the Fe–Fe pairs at 4.79 Å and none at 5.52 Å", "energy_meV_per_magnetic_atom": -5.9}, {"order": "spins opposed in none of the Fe–Fe pairs at 4.79 Å and all at 5.52 Å", "energy_meV_per_magnetic_atom": -5.4}, {"order": "parallel spins", "energy_meV_per_magnetic_atom": 0}]}, "ground_state": {"method": "r²SCAN+U", "program": "dft", "energy_above_hull_meV_per_atom": 1}, "notes_on_the_results": {"notes": ["By their coarse meshes of k-points, the list's energies can be several meV off.", "Spins are opposed in all of the Fe–Fe pairs at 4.79 Å and in all at 5.52 Å.", "This is the lowest state found from seven collinear starts. The list's distances and energies, per Fe, are from rougher runs with fewer k-points, on the structure relaxed from parallel spins. With the full k-points, and relaxed only where that promised a gain, this state lies 6.4 meV per Fe below parallel spins. Relaxing this order promised next to no gain, so its structure is the one to which the parallel start relaxed. The list leaves out further states, from −2.8 up."]}}